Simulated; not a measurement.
{"formula": "Al2S3", "space_group": "P6_1", "property": "band gap", "method": {"name": "HSE06, without phonons or spin–orbit coupling, but for the values that name the coupling", "program": "dft", "known_error": "In our tests on crystals other than halides to which it gave 4 to 6 eV, HSE06 missed 14 measured band gaps by 0.4 eV on average, nearly always too narrow, and 28 edges of absorption by as much, either way."}, "notes": ["HSE06's band edges were sought on its k-mesh, at points where the ground state's bands lie at or near their edges, and where its own levels pointed to a narrower gap. So a place that symmetry doesn't fix is usually taken from those bands, and is only rough.", "Coordinates of k are in the reciprocal axes of the conventional cell."], "values": {"band_gap_eV": 4.11, "gap_type": "indirect", "valence_top_at": "Γ", "conduction_bottom_at": "K", "least_direct_gap_eV": 4.33, "least_direct_gap_at": "near k = (0.32, 0.32, 0)", "band_gap_with_spin_orbit_eV": 4.1}, "measured": ["Measured: band gap 4.1 eV.", "Measured: band gap 4.1 eV (α, 300 K)."], "structure": {"cell": {"a": 6.559, "c": 17.199}, "sites": [["Al", "6a", 0.0102, 0.3542, 0], ["Al", "6a", 0.008, 0.3058, 0.6342], ["S", "6a", 0.0055, 0.6596, 0.6318], ["S", "6a", 0.0418, 0.7095, 0.991], ["S", "6a", 0.0486, 0.3486, 0.7784]], "relaxed_in": "r²SCAN", "starting_structure": "a calculated one from the Alexandria database"}, "ground_state": {"method": "r²SCAN", "program": "dft", "energy_above_hull_meV_per_atom": 0, "band_gap_eV": 3.56, "magnetic_order": "none"}, "notes_on_the_results": {"notes": ["The gap with spin–orbit coupling is HSE06's, less the 0.01 eV that the coupling takes from the gap in r²SCAN on this structure."]}, "run_times": {"this_property": ["HSE06 single point with band energies (30 atoms, 18 k-points, bands at 3 k-points): 51 s on 16 vCPUs (AMD EPYC).", "r²SCAN+SOC single point with band energies (30 atoms, 32 k-points, with a search for the band edges over many further k-points): 81 s on 16 vCPUs (AMD EPYC).", "Together these used 35 vCPU-minutes.", "Of these, the runs added for a study of the band edges with spin–orbit coupling (methods run: r²SCAN+SOC) used 22 vCPU-minutes.", "A calculation may also rest on runs that weren't added for it."]}}